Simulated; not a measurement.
{"formula": "K2Au", "space_group": "I4/mcm", "property": "optical response and colour of a metal", "method": {"name": "r²SCAN", "program": "dft", "known_error": "In our tests on 21 metals, its reflectance near 633 nm missed the measured one by 4 percentage points in the median, but by 19 to 28 in copper, TiN and AuAl₂, and in an earlier test by 38 in VN."}, "notes": ["The spectrum is that of independent particles, without local fields or spin–orbit coupling. The free electrons' damping isn't calculated, but taken as 0.1 eV. The transitions between bands are smeared by 0.1 eV, and their lifetimes, which would smooth peaks and dips, are left out.", "A reflectance is a flat surface's at normal incidence, and the colour is that of its mirror reflection in daylight. They and ε are means over polarisations. The film is free-standing and has that mean ε, and the sunlight is AM1.5G. The sphere is far smaller than the wavelength, and a value for a range is a mean over photon energy. The dip is the lowest clear local minimum from 390 to 750 nm, and its place is only rough.", "r²SCAN puts the filled d bands of Au too high, so any transitions from them begin too low, in a true metal by some tenths of an eV.", "The lowest plasmon is taken as the first energy at which ε₁ rises through zero with an ε₂ under 2, or under 5 if that zero is sharp. The strongest peak of energy loss can lie far higher."], "values": {"unscreened_plasma_energy_of_free_electrons_eV": 2.64, "least_unscreened_plasma_energy_over_polarisations_eV": 2.29, "polarisation_of_plasmon_and_onset": "along c", "lowest_plasmon_eV": 1.39, "interband_onset_eV": null, "width_of_clear_window_above_plasmon_eV": 0.53, "reflectance_percent": {"450 nm": 17, "550 nm": 27, "633 nm": 38, "650 nm": 38}, "permittivity_at_633_nm": {"ε1": 0.94, "ε2": 2.1}, "dip_in_reflectance": {"wavelength_nm": 480, "reflectance_percent": 16}, "interband_ε2": {"0.5 eV": 7.9, "0.75 eV": 9.0, "1 eV": 12, "1.25 eV": 8.2, "1.5 eV": 3.8, "2 eV": 2.1, "3 eV": 3.7, "5 eV": 2.2}, "colour_CIELAB": {"L*": 59, "a*": 11, "b*": 19, "C*": 22}, "sunlight_absorbed_by_an_opaque_piece_percent": 59, "daylight_through_a_10_nm_film_percent": 73, "width_of_hyperbolic_range_eV": 0.09, "absorption_of_a_small_sphere_in_water_um2_per_um3": {"400 to 700 nm": 26, "700 to 1350 nm": 22}, "mean_interband_ε2_from_800_to_2500_nm": 8.5}, "structure": {"cell": {"a": 8.062, "c": 7.469}, "sites": [["K", "8h", 0.2006, 0.7006, 0], ["Au", "4a", 0, 0, 0.25]], "relaxed_in": "r²SCAN", "starting_structure": "a calculated one from the Alexandria database"}, "ground_state": {"method": "r²SCAN", "program": "dft", "energy_above_hull_meV_per_atom": 37, "magnetic_order": "none"}, "notes_on_the_results": {"notes": ["The free electrons' plasma energy is 2.64 eV (2.3 across c and 3.2 along c). The plasmon is given for light polarised along c, where the crystal conducts best. With the transitions between bands, the lowest plasmon lies at 1.39 eV, where that polarisation's ε₁ rises through zero and ε₂, with the free electrons' part, is 0.70. By axis, the lowest plasmons are: 2.35 eV (a zero at 0.63 eV is too damped) across c and 1.39 eV along c.", "Up to 8 eV, the mean ε₂ of the transitions between bands has local peaks of 12 at 1.0 eV, 4.1 at 2.7 eV, 3.2 at 4.2 eV and 2.8 at 5.8 eV. For light polarised along c, the ε₂ of the transitions between bands is already over 1 at 0.3 eV, the lowest energy that is looked at, so no onset is given. But it falls under 1 higher up. Counting only energies below 5 eV, it stays there longest from 0.50 eV, and that stretch ends at 1.92 eV. It stays under 1 from the plasmon up to 1.92 eV, which is a clear window of 0.53 eV.", "At 633 nm, by axis, ε is −1.9 + 2.3i across c and 6.7 + 1.6i along c. Depending on the polarisation, it reflects 46% across c and 20% along c, a contrast of 26 points.", "Between 0.5 and 5 eV, a small sphere of it in water absorbs with its most prominent peak at 1.13 eV, where its cross-section for each volume is 45 μm² per μm³ and ε is −3.4 + 1.0i for the polarisation that absorbs most. The sphere's plasmon needs ε₁ near −3.5 and a small ε₂.", "From 1.56 eV to 1.65 eV the crystal is hyperbolic: ε₁ is negative for one polarisation and positive for another, and in both larger in size than ε₂. The loss matters least at 1.60 eV, where ε is −4.5 + 4.5i across c and 2.1 + 0.54i along c. Its lower end is set by the negative ε₁, and just beyond it ε is −5.0 + 5.0i across c. Its upper end is set by the negative ε₁, and just beyond it ε is −4.0 + 4.0i across c.", "The remaining notes are on the crystal's structure and ground state.", "Another structure of this formula, one from Alexandria in space group C2/m, lies 23 meV per atom below the crystal."]}, "run_times": {"this_property": ["r²SCAN single point with independent-particle optics (6 atoms, 256 k-points, 103 bands, k·p interpolation between the k-points): 27 s on 4 vCPUs (AMD EPYC)."]}}